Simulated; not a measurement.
{"formula": "B4C", "space_group": "R-3m", "property": "sound speeds, the Debye temperature, and rough estimates of the thermal conductivity", "method": {"name": "Christoffel's equation for sound, starting from the crystal as relaxed in revTPSS", "program": "VASP 6.6.1", "run_in": "revTPSS", "by_quantity": ["Debye temperature, longitudinal speed of sound, transverse speed of sound: revTPSS, from the elastic constants"], "in_general": "The elastic constants, from strained cells in the ground state's own method, give the speeds and the Debye temperature. Cahill's model gives the conductivity of a glass, and Slack's formula a rough one for the crystal, with no scattering calculated and the anharmonicity guessed from Poisson's ratio. In our test on 51 measured crystals, with r²SCAN's elastic constants, Slack's was typically off by a factor of 2.6, either way. The ground state's own program gives the stresses. Our own scripts fit the elastic constants to them, and apply the published formulas.", "caveats": ["This is the ideal B₁₂(CCC) structure that was first published. Real boron carbide has mostly B₁₁C icosahedra and C–B–C chains, and a model of that is calculated apart."]}, "values": {"longitudinal_sound_speed_of_a_polycrystal_in_km/s": 13.58, "shear_sound_speed_of_a_polycrystal_in_km/s": 8.31, "Debye_mean_of_the_sound_speeds_in_km/s": 9.13, "highest_sound_speed_in_any_direction_in_km/s": 14.52, "lowest_sound_speed_in_any_direction_in_km/s": 7.22, "acoustic_impedance_of_a_polycrystal_in_MRayl": 33.9, "Debye_temperature_from_the_elastic_constants_in_K": 1398, "least_lattice_thermal_conductivity_at_300_K_by_Cahill's_model_in_W/(m_K)": 1.88, "lattice_thermal_conductivity_at_300_K_by_Slack's_formula_in_W/(m_K)": 63.8}, "structure": {"cell": {"a": 5.622, "c": 12.07}, "sites": [["B", "18h", 0.108, 0.892, 0.3859], ["B", "18h", 0.166, 0.834, 0.1406], ["C", "3a", 0, 0, 0], ["C", "6c", 0, 0, 0.1105]], "relaxed_in": "revTPSS", "starting_structure": "a calculated one from the Materials Project"}, "notes_on_the_results": {"notes": ["Sound, from the elastic constants by VASP's revTPSS: in a polycrystal 13.58 km/s lengthwise and 8.31 in shear, from a bulk modulus of 231 GPa, a shear modulus of 173 GPa and a density of 2.50 g/cm³. Its acoustic impedance is 33.9 MRayl.", "The three waves' speeds in km/s are 14.16, 8.91 and 7.22 along a; 14.52, 7.47 and 7.47 along c. Over all directions they range from 7.22 to 14.52.", "Debye temperature: 1398 K, from a mean speed of 9.13 km/s, which is over the single crystal's directions and weights the slowest waves most.", "Cahill's model gives 1.88 W/(m K) at 300 K for the conductivity that its lattice would have as a glass, which is roughly the least that it could have.", "Slack's formula gives 64 W/(m K) at 300 K, for 15 atoms in the primitive cell and a Grüneisen parameter of 1.29, which is only guessed from Poisson's ratio, 0.20. No scattering of phonons was calculated."]}, "run_times": {"this_calculation": ["The learned potential PET-OMat, finite-difference Hessian to precondition DFT's relaxation, 5 runs (15 atoms): 7 to 10 s each on 4 vCPUs (AMD EPYC), summing to 46 s.", "VASP, revTPSS relaxation in a fixed cell for the elastic constants, 4 runs (15 atoms, 175 k-points): from 78 s (3 steps) to 2.7 min (4 steps) on 16 vCPUs, summing to 8.1 min.", "VASP, revTPSS relaxation in a fixed cell for the elastic constants (15 atoms, 175 k-points, 2 steps): 67 s on 4 vCPUs (Intel Xeon).", "Together these used 2.3 vCPU-hours."]}}